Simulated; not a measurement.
{"material": "NbN on ZnO(10-10)", "family": "contacts to zinc oxide and gallium oxide", "design": {"semiconductor": "ZnO", "face": "(10-10)", "contact": "NbN"}, "name": "NbN on ZnO(10-10)", "semiconductor": "ZnO", "semiconductor_face": "(10-10)", "contact": "NbN", "contact_structure": "rock salt", "contact_space_group": "Fm-3m", "spin": "none, so any magnetic order is left out", "terminating_element": null, "segregated_element": null, "method": "Periodic cells of alternating semiconductor and contact, each with two interfaces and its own orientation of the contact, which takes the strain. The learned potential PET-MAD chose each cell's endings and arrangement. Our DFT code then relaxed all but the semiconductor's middle in r²SCAN (PAW, 480 eV). A barrier joins r²SCAN's Fermi level to the bulk's HSE06 band edges through the electrostatic potential in that middle, with spin–orbit coupling in the valence edge. It and the interface energy are means of the cell's two interfaces. The interface energy is against the bulk semiconductor and a bulk supercell of the strained contact that is free to distort, at the chemical potentials given, which are in the middle of any range that is left free, and against the pure element for any added atoms. That supercell has the area in which the cell was searched, and is at least 8 Å thick. The interface energy with no reservoir has each cell at the potentials that favour it least, of those that the two crystals allow. A relaxation has settled once its forces are under 0.12 eV/Å and the next step promises under 0.03 eV, or once they are under 0.35 eV/Å and two steps have gained under 0.03 eV.", "check_against_measurements": {"summary": "This method failed its comparison with measurements on such contacts. Against published electron barriers of 28 contacts on ZnO and β-Ga₂O₃, it was 0.57 eV off (root mean square), and 0.28 eV too low on average. The difference between two contacts was 0.75 eV off, which is worse than the 0.25 eV of predicting none, as it makes barriers vary with the metal far more than measured ones do. Compounds and interface energies are unchecked. That comparison came before the search was made to favour stoichiometric faces, and a rerun of most of its cases was still worse than predicting none. The calculated gaps of ZnO and β-Ga₂O₃ are only 2.50 and 4.19 eV, against a measured 3.35 (as quoted in Allen's thesis, University of Canterbury, 2008) and 4.88 (as quoted by Mock et al., Physical Review B 96, 245205, 2017), so hole barriers are probably too low. So these values are this method's, and aren't known to be a real contact's.", "properties": {}}, "notes": ["with one cell, the barrier is that of the arrangement found, and another search could give a different one", "every interface is clean and at 0 K; the search lets the outer 3 to 4 Å of each crystal mix, which for a reactive metal can take up most or all of the contact, as that may be only 11 Å thick", "the search is short and can miss the lowest arrangement, and the barriers have no image lowering or band bending", "the k-mesh is shifted to leave out the zone's centre, so states at a band's very edge aren't sampled; a negative barrier means that the Fermi level lies in the band, and its size is rough", "VASP supplied the band edges' small steps from the k-mesh to the true extrema, and the spin–orbit shift", "in choosing the cells, any more or less O than a stoichiometric face has was priced at whichever end of the semiconductor's range of chemical potentials favours it least"], "caution": "Some of these results are doubtful; see the notes after them.", "electron_barrier_eV": 0.08, "hole_barrier_eV": 2.42, "hse06_band_gap_eV": 2.5, "interface_energy_J_per_m2": 0.46, "interface_energy_with_no_reservoir_J_per_m2": 0.85, "values_are": "means over the cells", "cells_without_a_result": 0, "barrier_standard_error_eV": 0.36, "barrier_standard_error_is": "from the difference between a cell's two interfaces", "chemical_potentials_against_the_elements_eV": {"Zn": -1.64, "O": -1.64, "Nb": -1.11, "N": -1.11}, "cells": [{"contact_face": "(111)", "contact_strains_percent": [3.8, -3.3], "area_angstrom2": 33.8, "formula": "N20Nb20O37Zn36", "electron_barrier_eV": 0.08, "hole_barrier_eV": 2.42, "interface_energy_J_per_m2": 0.46, "rough_electron_barriers_at_the_semiconductors_upper_and_lower_faces_from_the_field_in_its_middle_eV": [0.44, -0.29], "k_mesh": [6, 6, 1], "largest_force_eV_per_angstrom": 0.179, "relaxation_settled": true, "thickest_mixed_layer_angstrom": 0.0, "contact_atoms": 40, "contact_atoms_over_3.6_angstrom_from_the_semiconductors": 25, "structure_from_the_learned_potential": {"lattice_angstrom": [[3.239, 5.226, 0.0], [-3.239, 5.226, 0.0], [-1.566, -1.291, 39.304]], "species": ["Nb", "Nb", "Nb", "Nb", "N", "N", "N", "N", "Nb", "Nb", "O", "O", "Zn", "Zn", "Zn", "Zn", "O", "O", "O", "O", "Zn", "Zn", "Zn", "Zn", "O", "O", "O", "O", "Zn", "Zn", "Zn", "O", "Zn", "O", "Zn", "O", "Zn", "O", "Zn", "O", "Zn", "O", "Zn", "O", "Zn", "O", "Zn", "O", "Zn", "O", "Zn", "O", "Zn", "O", "Zn", "O", "Zn", "O", "Zn", "O", "Zn", "O", "Zn", "Zn", "O", "O", "O", "O", "Zn", "Zn", "Zn", "Zn", "O", "O", "O", "O", "Zn", "Zn", "Zn", "Zn", "O", "O", "O", "Nb", "Nb", "N", "N", "N", "N", "Nb", "Nb", "Nb", "Nb", "N", "N", "N", "N", "Nb", "Nb", "Nb", "Nb", "N", "N", "N", "N", "Nb", "Nb", "Nb", "Nb", "N", "N", "N", "N"], "cartesian_positions_angstrom": [[-1.495, 5.926, -15.795], [1.493, 5.909, -15.853], [-0.01, 3.405, -15.66], [-0.006, 8.429, -15.675], [-0.013, 1.503, -14.679], [1.663, 4.143, -14.488], [-1.678, 4.135, -14.48], [0.004, 6.786, -14.471], [-0.008, 10.442, -13.527], [-0.007, 5.062, -13.457], [1.686, 5.794, -12.186], [-1.695, 5.788, -12.187], [1.187, 2.6, -12.065], [-1.184, 2.6, -12.068], [1.627, 5.163, -10.254], [-1.634, 5.162, -10.253], [-1.654, 3.181, -10.247], [1.652, 3.182, -10.244], [-0.003, 5.781, -9.37], [-0.003, 0.602, -9.361], [-0.001, 7.758, -9.295], [-0.002, 2.58, -9.281], [-0.002, 10.42, -7.455], [-0.002, 5.202, -7.448], [-0.0, 8.441, -7.469], [-0.0, 3.224, -7.457], [1.62, 5.841, -6.552], [-1.623, 5.842, -6.552], [-1.617, 7.82, -6.515], [1.617, 7.82, -6.515], [1.619, 5.23, -4.655], [1.62, 3.25, -4.677], [-1.62, 5.23, -4.655], [-1.62, 3.25, -4.676], [0.0, 2.62, -3.74], [0.0, 0.64, -3.74], [0.0, 7.846, -3.74], [0.0, 5.866, -3.74], [0.0, 0.008, -1.87], [0.0, 8.479, -1.87], [0.0, 5.233, -1.87], [0.0, 3.253, -1.87], [1.619, 2.62, -0.935], [-1.619, 5.866, -0.935], [-1.619, 2.62, -0.935], [1.619, 5.866, -0.935], [-1.619, 5.233, 0.935], [-1.619, 3.253, 0.935], [1.619, 5.233, 0.935], [1.619, 3.253, 0.935], [0.0, 7.846, 1.87], [0.0, 5.866, 1.87], [0.0, 2.62, 1.87], [0.0, 0.64, 1.87], [0.0, 5.233, 3.74], [0.0, 3.253, 3.74], [0.0, 0.008, 3.74], [0.0, 8.479, 3.74], [-1.619, 2.623, 4.668], [1.621, 5.869, 4.661], [1.62, 2.623, 4.668], [-1.622, 5.869, 4.661], [-1.631, 5.222, 6.51], [1.631, 5.222, 6.51], [1.617, 3.241, 6.558], [-1.614, 3.24, 6.558], [-0.0, 5.866, 7.4], [0.0, 0.613, 7.462], [0.002, 2.586, 7.469], [0.002, 7.841, 7.473], [0.001, 5.204, 9.222], [0.0, 10.428, 9.339], [0.002, 3.228, 9.38], [0.001, 8.448, 9.387], [1.595, 5.848, 10.137], [-1.594, 5.847, 10.14], [1.624, 7.808, 10.251], [-1.622, 7.808, 10.253], [-1.26, 5.488, 12.049], [1.277, 5.507, 12.055], [1.634, 7.708, 12.32], [-1.637, 7.709, 12.323], [0.0, 10.042, 12.351], [-0.002, 8.515, 13.447], [0.002, 3.119, 13.507], [-0.02, 1.493, 14.64], [1.654, 4.072, 14.658], [-1.656, 4.066, 14.668], [-0.002, 6.762, 14.797], [-0.004, 4.933, 15.694], [0.002, 10.29, 15.831], [1.68, 7.523, 15.978], [-1.693, 7.493, 15.912], [1.566, 5.699, 17.222], [-0.042, 8.435, 17.127], [0.068, 3.275, 17.15], [-1.543, 5.702, 17.195], [-1.603, 3.838, 18.402], [0.018, 1.42, 18.29], [0.018, 6.717, 18.467], [1.644, 3.91, 18.546], [-0.058, 4.852, 19.642], [-1.684, 7.284, 19.783], [1.723, 7.32, 19.768], [0.1, 10.096, 19.604], [-0.015, 8.257, 20.833], [1.657, 5.452, 20.926], [-1.599, 5.521, 21.082], [0.064, 3.104, 20.989], [-1.644, 3.676, 22.186], [-0.005, 1.221, 22.231], [0.073, 6.449, 22.199], [1.705, 3.755, 22.298]]}, "structure_relaxed_in_r2scan": {"lattice_angstrom": [[3.239, 5.226, 0.0], [-3.239, 5.226, 0.0], [-1.558, -0.947, 39.264]], "species": ["Nb", "Nb", "Nb", "Nb", "N", "N", "N", "N", "Nb", "Nb", "O", "O", "Zn", "Zn", "Zn", "Zn", "O", "O", "O", "O", "Zn", "Zn", "Zn", "Zn", "O", "O", "O", "O", "Zn", "Zn", "Zn", "O", "Zn", "O", "Zn", "O", "Zn", "O", "Zn", "O", "Zn", "O", "Zn", "O", "Zn", "O", "Zn", "O", "Zn", "O", "Zn", "O", "Zn", "O", "Zn", "O", "Zn", "O", "Zn", "O", "Zn", "O", "Zn", "Zn", "O", "O", "O", "O", "Zn", "Zn", "Zn", "Zn", "O", "O", "O", "O", "Zn", "Zn", "Zn", "Zn", "O", "O", "O", "Nb", "Nb", "N", "N", "N", "N", "Nb", "Nb", "Nb", "Nb", "N", "N", "N", "N", "Nb", "Nb", "Nb", "Nb", "N", "N", "N", "N", "Nb", "Nb", "Nb", "Nb", "N", "N", "N", "N"], "cartesian_positions_angstrom": [[-1.555, 5.814, -15.727], [1.6, 5.761, -15.814], [0.011, 3.362, -15.562], [0.011, 8.547, -15.547], [0.004, 1.438, -14.648], [1.653, 4.052, -14.32], [-1.649, 4.051, -14.318], [0.017, 6.726, -14.551], [-0.006, 10.383, -13.46], [0.006, 5.04, -13.448], [1.669, 5.87, -12.142], [-1.653, 5.879, -12.148], [1.192, 2.614, -12.067], [-1.189, 2.617, -12.084], [1.629, 5.217, -10.259], [-1.625, 5.216, -10.267], [-1.667, 3.241, -10.255], [1.666, 3.243, -10.244], [0.001, 5.817, -9.341], [0.003, 0.651, -9.342], [0.002, 7.794, -9.307], [-0.002, 2.636, -9.326], [0.001, 10.446, -7.472], [0.0, 5.219, -7.454], [0.001, 8.468, -7.456], [-0.001, 3.242, -7.466], [1.622, 5.855, -6.542], [-1.621, 5.856, -6.541], [-1.619, 7.835, -6.528], [1.62, 7.834, -6.526], [1.62, 5.231, -4.663], [1.619, 3.252, -4.672], [-1.62, 5.232, -4.663], [-1.619, 3.253, -4.672], [0.0, 2.62, -3.74], [0.0, 0.64, -3.74], [0.0, 7.846, -3.74], [0.0, 5.866, -3.74], [0.0, 0.008, -1.87], [0.0, 8.479, -1.87], [0.0, 5.233, -1.87], [0.0, 3.253, -1.87], [1.619, 2.62, -0.935], [-1.619, 5.866, -0.935], [-1.619, 2.62, -0.935], [1.619, 5.866, -0.935], [-1.619, 5.233, 0.935], [-1.619, 3.253, 0.935], [1.619, 5.233, 0.935], [1.619, 3.253, 0.935], [0.0, 7.846, 1.87], [0.0, 5.866, 1.87], [0.0, 2.62, 1.87], [0.0, 0.64, 1.87], [0.0, 5.233, 3.74], [0.0, 3.253, 3.74], [0.0, 0.008, 3.74], [0.0, 8.479, 3.74], [-1.62, 2.625, 4.683], [1.621, 5.874, 4.647], [1.62, 2.625, 4.682], [-1.621, 5.874, 4.647], [-1.63, 5.242, 6.516], [1.629, 5.242, 6.516], [1.615, 3.262, 6.552], [-1.616, 3.262, 6.553], [-0.0, 5.897, 7.382], [-0.0, 0.643, 7.442], [0.0, 2.612, 7.484], [-0.002, 7.868, 7.491], [-0.001, 5.251, 9.231], [0.001, 10.48, 9.349], [-0.001, 3.278, 9.367], [-0.002, 8.502, 9.378], [1.592, 5.91, 10.118], [-1.592, 5.914, 10.118], [1.624, 7.867, 10.259], [-1.628, 7.874, 10.272], [-1.261, 5.609, 12.062], [1.274, 5.6, 12.064], [1.565, 7.742, 12.31], [-1.566, 7.752, 12.315], [-0.001, 10.128, 12.296], [0.031, 8.592, 13.352], [0.013, 3.245, 13.594], [-0.042, 1.555, 14.609], [1.685, 4.169, 14.624], [-1.705, 4.165, 14.638], [-0.04, 6.879, 14.808], [-0.023, 4.988, 15.717], [-0.054, 10.393, 15.792], [1.642, 7.627, 15.971], [-1.675, 7.583, 15.849], [1.496, 5.811, 17.212], [-0.067, 8.508, 17.2], [0.121, 3.351, 17.143], [-1.592, 5.859, 17.19], [-1.588, 3.975, 18.332], [-0.089, 1.518, 18.27], [-0.033, 6.774, 18.59], [1.657, 4.143, 18.59], [-0.09, 4.915, 19.711], [-1.809, 7.584, 19.678], [1.736, 7.592, 19.729], [0.125, 10.242, 19.676], [-0.039, 8.366, 20.812], [1.627, 5.786, 20.853], [-1.527, 5.968, 20.96], [0.016, 3.322, 21.151], [-1.685, 4.048, 22.173], [0.051, 1.459, 22.238], [0.059, 6.686, 22.252], [1.778, 4.049, 22.225]]}}], "notes_on_the_results": {"notes": ["at this strain the contact's ideal crystal is unstable, and distorts in the cell as it does in the bulk; the interface energy is rough, since a thin film needn't distort just as that bulk does, and each 0.03 eV an atom between them is worth about 0.3 J/m², or 28% of a typical 1 J/m²", "at electron barriers under 0.37 eV the Fermi level is inside r²SCAN's own conduction band, whose electrons may hold the barrier up", "the search could add or remove atoms at the chemical potentials given, as if from a reservoir, and the interface energy includes what that gained; had the two crystals been their only source, with pure elements left over, the same cells would give 0.85 J/m², or less if those elements reacted in turn"]}, "run_times": ["structure search with the learned potential PET-MAD (113 atoms): 793 s on 16 vCPUs (AMD EPYC).", "r²SCAN relaxation in our DFT code (113 atoms): 226 s on 16 vCPUs (Intel Xeon).", "r²SCAN single point in our DFT code (113 atoms): 348 s on 16 vCPUs (AMD EPYC).", "relaxation of the strained bulk contact with the learned potential PET-MAD (2 atoms): 14 s on 4 vCPUs (AMD EPYC).", "relaxations of a shaken bulk supercell with the learned potential PET-MAD (32 atoms): 33 s on 16 vCPUs (AMD EPYC).", "r²SCAN relaxation of a bulk supercell of the contact in our DFT code (32 atoms): 107 s on 16 vCPUs (Intel Xeon).", "r²SCAN single point of a bulk supercell of the contact in our DFT code, 2 runs (32 atoms): 39 to 57 s each on 16 vCPUs (Intel Xeon).", "r²SCAN single points of the bulk references in our DFT code (2 atoms): 3 s on 16 vCPUs (AMD EPYC)."]}